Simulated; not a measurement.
{"formula": "Rh2GaSn", "space_group": "P4/mmm", "property": "Mössbauer parameters", "of": {"nucleus": "119Sn"}, "method": {"name": "r²SCAN", "program": "dft", "known_error": "In our tests its isomer shifts missed 27 measured ones by 0.12 mm/s on average, and its splittings were typically a quarter off, and too large for tin(II)."}, "notes": ["The parameters are for atoms at rest. Velocities are for the γ ray of 23.87 keV. The splitting has the sign of eQVzz, for the excited level's tabulated quadrupole moment Q of −132 mb (Stone, IAEA, INDC(NDS)-0833, 2021).", "The isomer shift is against CaSnO₃ or SnO₂, from the density at the nucleus by a straight line that is fitted to the measured shifts of 27 sites. How well it ranks similar crystals hasn't been tested.", "Spin–orbit coupling is left out, which can move the gradients at and beside Sn. In our tests it moved some heavy elements' by next to nothing, and Bi's in Bi₂Se₃ by over half."], "structure": {"cell": {"a": 3.007, "c": 6.75}, "sites": [["Rh", "2g", 0, 0, 0.2267], ["Ga", "1c", 0.5, 0.5, 0], ["Sn", "1d", 0.5, 0.5, 0.5]], "relaxed_in": "r²SCAN", "starting_structure": "a calculated one from the Alexandria database"}, "values": {"sites": {"Sn": {"isomer_shift_mm_per_s": 1.58, "quadrupole_splitting_mm_per_s": 0.91, "Vzz_1e21_V_per_m2": -11.0, "asymmetry": 0, "Vzz_axis": "along c"}}}, "ground_state": {"method": "r²SCAN", "program": "dft", "energy_above_hull_meV_per_atom": 117, "magnetic_order": "none"}, "notes_on_the_results": {"notes": ["By Löwdin's projections, Sn's valence shell holds 1.26 s and 2.57 p electrons, of which the p orbital along the axis of Vzz holds 0.94 electrons, and the two across it 0.81 each on average. These counts move charge from anions to cations, so they compare only between sites with like neighbours, and to about 0.03 electron. In our tests an imbalance of under 0.2 electron followed the gradient poorly. In a few test crystals an s electron was worth about +3.6 mm/s of shift, and a p electron −0.4."]}, "run_times": {"this_property": ["r²SCAN single point with electric field gradients (4 atoms, 16,038 k-points): 9 s on 16 vCPUs (AMD EPYC).", "r²SCAN single point with electric field gradients (4 atoms, 6,272 k-points): 51 s on 4 vCPUs (Intel Xeon).", "r²SCAN single point (4 atoms, 3,388 k-points): 14 s on 4 vCPUs (AMD EPYC).", "Together these used 6.7 vCPU-minutes."]}}